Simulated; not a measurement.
{"formula": "Fe2NiIr3", "space_group": "Cmmm", "property": "magnetic ground state among collinear orders", "method": {"name": "r²SCAN", "program": "dft", "known_error": "On metals of V to Ni other than oxides and halides in our tests, it told rightly whether a magnet has a net moment or is an antiferromagnet in 82 of 96, made strong magnets' net moments 14% too large on average, and gave moments to 13 of 22 that have no magnetic order. Its competing phases and elements may have used any of our builds. Put on one zero, their energies agreed within 0.13 meV per atom in nine of ten, but about one magnetic run in fifty ended in another state."}, "notes": ["The moments are spins alone, and a site's is that within a sphere whose radius is about 0.4 of its atom's shortest bond.", "A label such as Fe1 counts that element's sites, in the structure's order.", "The values with spin–orbit coupling rest on a further run, with no atom moved and the spins started along c. All the others leave it out.", "r²SCAN puts the magnetic metals Cr, Fe and Co too low in energy beside many of their compounds, so one that has been made can seem unstable, most of all where that element is among its competing phases.", "Plain r²SCAN's moments in the antiferromagnetic metals that we tested were about right where the measured ones are large, but 1 to 2 μB too high where those are about 2 μB or less. Plain r²SCAN also gives moments, small or large, to many metals that have no magnetic order."], "caution": "Some of these results are doubtful; see the notes after them.", "structure": {"cell": {"a": 3.89, "b": 11.668, "c": 6.894}, "sites": [["Fe", "2a", 0, 0, 0], ["Fe", "2d", 0, 0, 0.5], ["Fe", "4i", 0, 0.3339, 0], ["Ni", "4j", 0, 0.3334, 0.5], ["Ir", "4l", 0, 0.5, 0.2507], ["Ir", "8n", 0, 0.1676, 0.2509]], "relaxed_in": "r²SCAN", "starting_structure": "a calculated one from the Alexandria database"}, "values": {"magnetic_order": "antiferromagnetic", "kind_of_order_is_decided_in_this_method": true, "net_moment_μB_per_formula_unit": 0.0, "site_moments_μB": {"Fe1": [3.17, -3.17], "Fe2": [3.26, -3.26], "Fe3": [3.12, -3.12], "Ni": [0.87, -0.87]}, "with_spin_orbit": {"sizes_of_spin_moments_μB": {"Fe": {"from": 3.1, "to": 3.24}, "Ni": 0.85}}, "without_it_on_the_same_k_points": {"sizes_of_spin_moments_μB": {"Fe": {"from": 3.12, "to": 3.26}, "Ni": 0.88}}, "list_of_orders": [{"order": "spins opposed in all of the Fe1–Fe3 pairs at 2.67 Å, all of the Fe3–Fe3 pairs at 2.77 Å, all of the Fe1–Fe2 pairs at 3.55 Å and none of the Fe1–Fe3 pairs at 3.87 Å", "energy_meV_per_magnetic_atom": -136}, {"order": "the ground state's order (spins opposed in half of the Fe1–Fe3 pairs at 2.67 Å, half of the Fe3–Fe3 pairs at 2.77 Å, none of the Fe1–Fe2 pairs at 3.55 Å and all of the Fe1–Fe3 pairs at 3.87 Å)", "energy_meV_per_magnetic_atom": -126}, {"order": "spins opposed in all of the Fe1–Fe3 pairs at 2.67 Å, all of the Fe3–Fe3 pairs at 2.77 Å, none of the Fe1–Fe2 pairs at 3.55 Å and none of the Fe1–Fe3 pairs at 3.87 Å", "energy_meV_per_magnetic_atom": -95}, {"order": "parallel spins on Fe1, Fe2 and Fe3 with Ni opposed", "energy_meV_per_magnetic_atom": 0}]}, "ground_state": {"method": "r²SCAN", "program": "dft", "energy_above_hull_meV_per_atom": 43}, "notes_on_the_results": {"notes": ["By their coarse meshes of k-points, the list's energies can be several meV off.", "Spins are opposed in half of the Fe1–Fe3 pairs at 2.75 Å and in half of the Fe2–Ni pairs at 2.75 Å. The spins form alternating (110) layers, 1.2 Å apart.", "This is the lowest state found from 22 collinear starts. The list's distances and energies, per Fe or Ni atom, are from rougher runs with fewer k-points, on the structure relaxed from parallel spins. With the two compared states relaxed and with the full k-points, this state lies 149 meV per Fe or Ni atom below the state whose large Fe spins are parallel. The order that is lowest in the list ends 0.6 meV per Fe or Ni atom above this one. The list leaves out further states, from −83 up.", "In its magnetic order, a distortion shifts atoms by up to 0.01 Å, which is averaged out in the structure that is given."]}}